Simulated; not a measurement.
{"formula": "K2Al(SO4)F3", "space_group": "Pbcn", "property": "spin–orbit splittings at the band edges", "method": {"name": "r²SCAN with spin–orbit coupling", "program": "dft", "known_error": "In our tests on 11 semiconductors with no atom heavier than tellurium, r²SCAN's split-off energies were typically 5% under the measured ones (in Carrier and Wei, arXiv:cond-mat/0403409), while its gaps are usually too narrow, and its spin splittings have had only one test against measurement (Sakano et al., arXiv:1205.3005)."}, "notes": ["The bands, and so the gap, were made self-consistent with spin–orbit coupling, with no atom moved.", "The crystal has an inversion, which with time reversal keeps every level twofold, so no band's spins are split.", "Coordinates of k are in the reciprocal axes of the conventional cell.", "The remaining notes are on the crystal's structure and ground state.", "The gap in r²SCAN is typically 20 to 30% too narrow, by our tests."], "values": {"r²SCAN_gap_without_the_coupling_eV": 6.83, "r²SCAN_gap_with_the_coupling_eV": 6.83, "valence_top_at": "near k = (0, 0.33, 0)", "conduction_bottom_at": "Γ", "valence_spin_splitting_meV": 0, "valence_spin_splitting_coefficient_α_eV_Å": 0, "conduction_spin_splitting_meV": 0, "conduction_spin_splitting_coefficient_α_eV_Å": 0}, "structure": {"cell": {"a": 10.84, "b": 8.343, "c": 6.842}, "sites": [["K", "8d", 0.1971, 0.3214, 0.1989], ["Al", "4a", 0, 0, 0], ["S", "4c", 0, 0.69, 0.25], ["O", "8d", 0.0538, 0.2033, 0.5938], ["O", "8d", 0.1004, 0.405, 0.8309], ["F", "4c", 0, 0.0852, 0.25], ["F", "8d", 0.1565, 0.0543, 0.9764]], "relaxed_in": "r²SCAN", "starting_structure": "a measured one from the Crystallography Open Database"}, "ground_state": {"method": "r²SCAN", "program": "dft", "energy_above_hull_meV_per_atom": 0, "magnetic_order": "none"}, "notes_on_the_results": {"notes": ["Without the coupling, neither edge is a threefold level that lies clear of the other bands, so no split-off energy is given."]}, "run_times": {"this_property": ["r²SCAN+SOC single point with band energies (44 atoms, 24 k-points, with a search for the band edges over many further k-points): 40 s on 16 vCPUs (AMD EPYC)."]}}